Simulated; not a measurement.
{"formula": "CaGe2O5", "space_group": "Pbam", "property": "electric field gradients and quadrupole couplings", "method": {"name": "r²SCAN", "program": "dft", "known_error": "In our tests on 74 crystals, 83 quadrupole couplings of various elements lay typically 10% from the measured ones, and within 25% four times in five, though small ones can be far off."}, "notes": ["The gradients are for atoms at rest. Vzz is the tensor's principal value of largest size. A coupling is the size of eQVzz/h, for the isotope's tabulated quadrupole moment Q (Stone, IAEA, INDC(NDS)-0833, 2021). A site's number counts its element's sites in the structure's order.", "The remaining notes are on the crystal's structure and ground state.", "The measured crystal that matches it was made under high pressure, and may be only metastable at normal pressure.", "The gap in r²SCAN is typically 20 to 30% too narrow, by our tests."], "caution": "Some of these results are doubtful; see the notes after them.", "values": {"sites": {"Ca": {"Vzz_1e21_V_per_m2": -2.06, "asymmetry": 0.65, "isotope": "43Ca", "quadrupole_coupling_size_MHz": 2.03, "highest_NQR_line_MHz": 0.416}, "Ge1": {"Vzz_1e21_V_per_m2": 2.55, "asymmetry": 0.8, "isotope": "73Ge", "quadrupole_coupling_size_MHz": 12.1, "highest_NQR_line_MHz": 1.91}, "Ge2": {"Vzz_1e21_V_per_m2": 9.15, "asymmetry": 0.15, "isotope": "73Ge", "quadrupole_coupling_size_MHz": 43.4, "highest_NQR_line_MHz": 7.22}, "O1": {"Vzz_1e21_V_per_m2": 6.58, "asymmetry": 0.82, "Vzz_axis": "at 40° to its shortest bond (to Ge)", "isotope": "17O", "quadrupole_coupling_size_MHz": 4.07, "highest_NQR_line_MHz": 1.11}, "O2": {"Vzz_1e21_V_per_m2": 8.26, "asymmetry": 0.77, "Vzz_axis": "along c", "isotope": "17O", "quadrupole_coupling_size_MHz": 5.11, "highest_NQR_line_MHz": 1.41}, "O3": {"Vzz_1e21_V_per_m2": -12.3, "asymmetry": 0.56, "Vzz_axis": "at 84° to its shortest bond (to Ge)", "isotope": "17O", "quadrupole_coupling_size_MHz": 7.63, "highest_NQR_line_MHz": 2.17}, "O4": {"Vzz_1e21_V_per_m2": 10.5, "asymmetry": 0.45, "Vzz_axis": "at 21° to its shortest bond (to Ge)", "isotope": "17O", "quadrupole_coupling_size_MHz": 6.5, "highest_NQR_line_MHz": 1.88}}}, "structure": {"cell": {"a": 7.315, "b": 8.293, "c": 5.722}, "sites": [["Ca", "4g", 0.1352, 0.3337, 0], ["Ge", "4e", 0, 0, 0.2466], ["Ge", "4h", 0.1086, 0.6458, 0.5], ["O", "4f", 0, 0.5, 0.2918], ["O", "4g", 0.1573, 0.0552, 0], ["O", "4h", 0.1567, 0.072, 0.5], ["O", "8i", 0.1057, 0.7926, 0.2602]], "relaxed_in": "r²SCAN", "starting_structure": "a measured one from the Crystallography Open Database"}, "ground_state": {"method": "r²SCAN", "program": "dft", "energy_above_hull_meV_per_atom": 0, "magnetic_order": "none"}, "notes_on_the_results": {"notes": ["By Löwdin's projections, O2's p orbital along the axis of Vzz holds 1.55 electrons, and the two across it 1.74 each on average; O3's p orbital along the axis of Vzz holds 1.88 electrons, and the two across it 1.59 each on average; O4's p orbital along the axis of Vzz holds 1.51 electrons, and the two across it 1.77 each on average. These counts move charge from anions to cations, so they compare only between sites with like neighbours, and to about 0.03 electron. They can explain a change of tens of percent in a gradient, but no smaller one.", "Where the asymmetry is near 1, Vzz's sign and axis say little."]}, "run_times": {"this_property": ["r²SCAN single point with electric field gradients (32 atoms, 120 k-points): 8 s on 16 vCPUs (AMD EPYC).", "r²SCAN single point (32 atoms, 120 k-points): 33 s on 16 vCPUs (Intel Xeon).", "Together these used 11 vCPU-minutes."]}}